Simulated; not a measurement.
{"material": "Sb(0001) on Mo-ended MoB₂(0001) (rhombohedral MoB₂ structure)", "family": "metal films on borides", "design": {"metal": "Sb(0001)", "substrate": "MoB2(0001):Mo"}, "interface": "Sb(0001) on Mo-ended MoB₂(0001) (rhombohedral MoB₂ structure)", "metal_structure": "α-arsenic", "model": "A clean film on a clean face, at 0 K. It is strained to a common cell with at least six of its atoms to a layer, and never to a smaller one or a multiple of that, even where the two lattices match, so it usually meets the face at many different sites. The work of adhesion is the work to part them, or twice the metal's surface energy if that is less. The contact angle follows from it by the Young–Dupré equation.", "method": "r²SCAN+rVV10 with PAW at 450 eV, in the DFT code. The learned potential PET-MAD searched for the face's reconstruction and the film's placing, and DFT relaxed the lowest that it found, with the ceramic's lower half held and the film's outer layers rigid. There is no dipole correction. The metal's surface energy is for the film's own strain, by r²SCAN+rVV10, with its own PAW datasets and a smooth cutoff centred on 300 eV. The crystal was strained in the plane as the film is, and its planes' spacing was relaxed. A slab of eight such planes, with one cell in the plane and so no room to reconstruct, was relaxed, and counted from that crystal. With no strain that method gives 0.29 J/m², against 0.30 at 450 eV in the DFT code. Each material's crystal, the ceramic's surface energy and an insulator's band edges were calculated once beforehand, and aren't among this design's timed runs. The crystals and edges are from the DFT code, and a surface energy whose method isn't given above is from the DFT code.", "check_against_measurements": {"summary": "The work of adhesion was compared with published wetting, mostly read at second hand (Samsonov 1973, Passerone 2006 and 2007, and others). Nearly all is of liquid drops, whose works were divided by 0.78, the median ratio of the liquids' measured tensions to the calculated surface energies. On 18 pairs, changes were 1.21 J/m² off, against 1.36 for predicting none. All 18 were calculated to wet fully, though 13 were measured at over 90°, perhaps on oxidised faces. Each value is then twice the metal's surface energy, whatever the substrate. With one disputed pair, Cu on TiB₂, the method is no better than predicting no change. The height is unchecked. Those pairs are all on TiB₂, ZrB₂ and HfB₂, so the other borides are unchecked, as are films of Sb, Bi and compounds.", "properties": {"work of adhesion": {"bar": "missed, with an error in a change of 1.21 J/m² where at most 0.45 was allowed, and 55% of signs right where 80% were needed", "least_change_taken_as_resolved": "1.3 J/m²"}}}, "warnings": ["This face's ending names its highest atoms, or an ionic crystal's highest cation, which needn't make up its whole outer plane."], "caution": "Some of these results are doubtful; see the notes after them.", "work_of_adhesion_J_per_m2": 0.42, "work_to_part_J_per_m2": 1.95, "work_to_part_before_sides_relax_J_per_m2": 2.13, "work_to_part_by_PET_MAD_J_per_m2": 1.69, "given_back_as_sides_relax_J_per_m2": {"film": 0.13, "ceramic": 0.05}, "contact_angle_degrees": 0, "metal_surface_energy_J_per_m2": 0.21, "ceramic_surface_energy_mean_of_both_faces_J_per_m2": 3.67, "first_layer_above_highest_ceramic_atom_angstrom": 2.32, "first_layer_to_nearest_ceramic_atom": {"Sb–B": {"least_angstrom": 3.77, "mean_angstrom": 4.06, "film_atoms": 7, "film_atoms_near_the_least": 4, "near_means_within_angstrom": 0.35}, "Sb–Mo": {"least_angstrom": 2.69, "mean_angstrom": 2.73, "film_atoms": 7, "film_atoms_near_the_least": 7, "near_means_within_angstrom": 0.35}}, "in_the_top_angstrom_of_a_cell_of_the_bare_face": "1 Mo", "area_angstrom2": 102.0, "film_principal_strains": [-0.0523, -0.0523], "angle_as_laid_between_film_shortest_in_plane_bond_and_face_shortest_repeat_degrees": 5.2, "k_mesh": [3, 3, 1], "crystals": ["MoB₂ is indexed in R-3m, with a = 3.010 Å, c = 20.848 Å, as DFT relaxed it. It started from the Materials Project's entry mp-2331, which PET-MAD relaxed first.", "Sb is indexed in R-3m, with a = 4.328 Å, c = 11.344 Å, as DFT relaxed it. It started from the Crystallography Open Database's entry 9009655, which PET-MAD relaxed first."], "structure_relaxed_by_PET_MAD": {"cell_angstrom": [[-10.534, 2.606, 0.0], [3.01, -10.426, 0.0], [0.0, 0.0, 35.129]], "elements": ["B", "B", "B", "B", "B", "B", "B", "B", "B", "B", "B", "B", "B", "B", "B", "B", "B", "B", "B", "B", "B", "B", "B", "B", "B", "B", "Mo", "Mo", "Mo", "Mo", "Mo", "Mo", "Mo", "Mo", "Mo", "Mo", "Mo", "Mo", "Mo", "B", "B", "B", "B", "B", "B", "B", "B", "B", "B", "B", "B", "B", "B", "B", "B", "B", "B", "B", "B", "B", "B", "B", "B", "B", "B", "Mo", "Mo", "Mo", "Mo", "Mo", "Mo", "Mo", "Mo", "Mo", "Mo", "Mo", "Mo", "Mo", "B", "B", "B", "B", "B", "B", "B", "B", "B", "B", "B", "B", "B", "B", "B", "B", "B", "B", "B", "B", "B", "B", "B", "B", "B", "B", "Mo", "Mo", "Mo", "Mo", "Mo", "Mo", "Mo", "Mo", "Mo", "Mo", "Mo", "Mo", "Mo", "B", "B", "B", "B", "B", "B", "B", "B", "B", "B", "B", "B", "B", "B", "B", "B", "B", "B", "B", "B", "B", "B", "B", "B", "B", "B", "Mo", "Mo", "Mo", "Mo", "Mo", "Mo", "Mo", "Mo", "Mo", "Mo", "Mo", "Mo", "Mo", "Sb", "Sb", "Sb", "Sb", "Sb", "Sb", "Sb", "Sb", "Sb", "Sb", "Sb", "Sb", "Sb", "Sb", "Sb", "Sb", "Sb", "Sb", "Sb", "Sb", "Sb", "Sb", "Sb", "Sb", "Sb", "Sb", "Sb", "Sb", "Sb", "Sb", "Sb", "Sb", "Sb", "Sb", "Sb", "Sb", "Sb", "Sb", "Sb", "Sb", "Sb", "Sb"], "positions_angstrom": [[-3.009, -6.948, 5.5], [-4.514, -4.341, 5.5], [-6.018, -1.735, 5.5], [-7.523, 0.872, 5.5], [0.001, -6.948, 5.5], [-1.504, -4.341, 5.5], [-3.009, -1.735, 5.5], [-4.514, 0.872, 5.5], [-7.523, -4.341, 5.5], [-9.028, -1.735, 5.5], [0.001, -1.735, 5.5], [1.506, -9.554, 5.5], [-6.018, -6.948, 5.5], [-4.514, -7.816, 5.51], [-6.018, -5.21, 5.51], [-7.523, -2.603, 5.51], [-9.028, 0.003, 5.51], [-1.504, -7.816, 5.51], [-3.009, -5.21, 5.51], [-4.514, -2.603, 5.51], [-6.018, 0.003, 5.51], [1.506, -7.816, 5.51], [0.001, -5.21, 5.51], [-1.504, -2.603, 5.51], [-3.009, 0.003, 5.51], [-7.523, -7.816, 5.51], [-4.514, -6.079, 7.093], [-6.019, -3.473, 7.093], [-7.524, -0.866, 7.093], [-9.028, 1.74, 7.093], [-1.504, -6.079, 7.093], [-3.009, -3.473, 7.093], [-4.514, -0.866, 7.093], [-3.009, -8.686, 7.093], [1.505, -6.079, 7.093], [0.0, -3.473, 7.093], [-1.504, -0.866, 7.093], [0.0, -8.686, 7.093], [-7.524, -6.079, 7.093], [-4.514, -7.818, 8.689], [-6.019, -5.212, 8.689], [-7.524, -2.605, 8.689], [-9.029, 0.001, 8.689], [-1.505, -7.818, 8.689], [-3.01, -5.212, 8.689], [-4.514, -2.605, 8.689], [-6.019, 0.001, 8.689], [1.505, -7.818, 8.689], [0.0, -5.212, 8.689], [-1.505, -2.605, 8.689], [-3.01, 0.001, 8.689], [-7.524, -7.818, 8.689], [-4.513, -6.08, 9.286], [-6.018, -3.474, 9.286], [-7.523, -0.868, 9.286], [-9.028, 1.739, 9.286], [-1.504, -6.08, 9.286], [-3.008, -3.474, 9.286], [-4.513, -0.868, 9.286], [-3.008, -8.687, 9.286], [1.506, -6.08, 9.286], [0.001, -3.474, 9.286], [-1.504, -0.868, 9.286], [0.001, -8.687, 9.286], [-7.523, -6.08, 9.286], [-4.514, -7.819, 10.894], [-6.019, -5.213, 10.894], [-7.524, -2.606, 10.894], [-9.029, -0.0, 10.894], [-1.505, -7.819, 10.894], [-3.01, -5.213, 10.894], [-4.514, -2.606, 10.894], [-6.019, 0.0, 10.894], [1.505, -7.819, 10.894], [0.0, -5.213, 10.894], [-1.505, -2.606, 10.894], [-3.01, 0.0, 10.894], [0.0, 0.0, 10.894], [-4.511, -6.08, 12.446], [-6.018, -3.473, 12.452], [-7.52, -0.874, 12.449], [-9.025, 1.734, 12.437], [-1.505, -6.084, 12.452], [-3.014, -3.478, 12.45], [-4.518, -0.872, 12.452], [-3.006, -8.692, 12.449], [1.506, -6.081, 12.45], [-0.001, -3.482, 12.445], [-1.511, -0.872, 12.44], [-0.003, -8.688, 12.448], [-7.524, -6.077, 12.441], [-3.006, -6.951, 12.494], [-4.514, -4.342, 12.5], [-6.018, -1.74, 12.507], [-7.518, 0.863, 12.489], [-0.001, -6.95, 12.496], [-1.507, -4.348, 12.494], [-3.016, -1.74, 12.495], [-4.516, 0.866, 12.498], [-7.522, -4.339, 12.496], [-9.026, -1.743, 12.495], [-0.002, -1.743, 12.477], [1.501, -9.555, 12.483], [-6.015, -6.948, 12.48], [-4.506, -7.822, 14.024], [-6.014, -5.209, 14.038], [-7.521, -2.607, 14.066], [-9.027, -0.008, 14.021], [-1.504, -7.819, 14.054], [-3.007, -5.213, 14.054], [-4.516, -2.606, 14.072], [-6.017, -0.005, 14.062], [1.504, -7.814, 14.037], [-0.001, -5.218, 14.05], [-1.511, -2.611, 14.029], [-3.015, 0.001, 14.039], [-7.524, -7.819, 13.995], [-3.005, -6.953, 15.645], [-4.512, -4.341, 15.664], [-6.023, -1.74, 15.705], [-7.521, 0.86, 15.614], [-0.005, -6.947, 15.658], [-1.515, -4.35, 15.646], [-3.023, -1.737, 15.643], [-4.522, 0.869, 15.658], [-7.524, -4.338, 15.643], [-9.032, -1.748, 15.642], [-0.011, -1.739, 15.565], [1.502, -9.55, 15.586], [-6.016, -6.954, 15.571], [-4.518, -7.831, 16.247], [-6.015, -5.233, 16.271], [-7.533, -2.611, 16.339], [-9.05, 0.002, 16.238], [-1.507, -7.82, 16.312], [-3.006, -5.221, 16.314], [-4.515, -2.609, 16.35], [-6.024, 0.0, 16.33], [1.508, -7.818, 16.275], [-0.01, -5.219, 16.305], [-1.51, -2.601, 16.257], [-3.002, 0.012, 16.276], [3.012, -10.434, 16.197], [-3.044, -6.971, 17.79], [-4.538, -4.412, 17.811], [-6.036, -1.724, 17.864], [-7.612, 0.892, 17.754], [0.01, -6.973, 17.801], [-1.479, -4.308, 17.79], [-2.934, -1.685, 17.784], [-4.474, 0.881, 17.814], [-7.509, -4.423, 17.787], [-9.083, -1.678, 17.787], [-0.004, -1.708, 17.711], [1.568, -9.565, 17.724], [-6.038, -7.009, 17.713], [-1.652, -5.988, 20.109], [-5.779, -6.238, 20.258], [-3.233, -9.699, 20.098], [-1.082, -13.144, 20.064], [-9.978, -6.779, 20.207], [-7.404, -10.124, 20.317], [-8.116, -2.952, 20.074], [-1.457, -8.295, 21.953], [-5.444, -8.679, 21.882], [-3.152, -12.058, 21.754], [-3.785, -4.989, 21.888], [-9.669, -9.158, 21.855], [-10.254, -2.055, 21.924], [-7.996, -5.324, 21.852], [-1.888, -3.626, 24.338], [-5.972, -3.998, 24.338], [-3.608, -7.349, 24.338], [-1.243, -10.7, 24.338], [-10.057, -4.37, 24.338], [-7.692, -7.721, 24.338], [-5.328, -11.072, 24.338], [-1.673, -5.984, 25.848], [-5.758, -6.356, 25.848], [-3.393, -9.707, 25.848], [-1.028, -13.058, 25.848], [-9.842, -6.728, 25.848], [-7.477, -10.08, 25.848], [-8.122, -3.005, 25.848], [-1.458, -8.342, 28.119], [-5.542, -8.714, 28.119], [-3.178, -12.066, 28.119], [-3.823, -4.991, 28.119], [-9.627, -9.087, 28.119], [-10.272, -2.012, 28.119], [-7.907, -5.363, 28.119], [-1.888, -3.626, 29.629], [-5.972, -3.998, 29.629], [-3.608, -7.349, 29.629], [-1.243, -10.7, 29.629], [-10.057, -4.37, 29.629], [-7.692, -7.721, 29.629], [-5.328, -11.072, 29.629]]}, "structure_relaxed_by_DFT": {"cell_angstrom": [[-10.534, 2.606, 0.0], [3.01, -10.426, 0.0], [0.0, 0.0, 35.129]], "elements": ["B", "B", "B", "B", "B", "B", "B", "B", "B", "B", "B", "B", "B", "B", "B", "B", "B", "B", "B", "B", "B", "B", "B", "B", "B", "B", "Mo", "Mo", "Mo", "Mo", "Mo", "Mo", "Mo", "Mo", "Mo", "Mo", "Mo", "Mo", "Mo", "B", "B", "B", "B", "B", "B", "B", "B", "B", "B", "B", "B", "B", "B", "B", "B", "B", "B", "B", "B", "B", "B", "B", "B", "B", "B", "Mo", "Mo", "Mo", "Mo", "Mo", "Mo", "Mo", "Mo", "Mo", "Mo", "Mo", "Mo", "Mo", "B", "B", "B", "B", "B", "B", "B", "B", "B", "B", "B", "B", "B", "B", "B", "B", "B", "B", "B", "B", "B", "B", "B", "B", "B", "B", "Mo", "Mo", "Mo", "Mo", "Mo", "Mo", "Mo", "Mo", "Mo", "Mo", "Mo", "Mo", "Mo", "B", "B", "B", "B", "B", "B", "B", "B", "B", "B", "B", "B", "B", "B", "B", "B", "B", "B", "B", "B", "B", "B", "B", "B", "B", "B", "Mo", "Mo", "Mo", "Mo", "Mo", "Mo", "Mo", "Mo", "Mo", "Mo", "Mo", "Mo", "Mo", "Sb", "Sb", "Sb", "Sb", "Sb", "Sb", "Sb", "Sb", "Sb", "Sb", "Sb", "Sb", "Sb", "Sb", "Sb", "Sb", "Sb", "Sb", "Sb", "Sb", "Sb", "Sb", "Sb", "Sb", "Sb", "Sb", "Sb", "Sb", "Sb", "Sb", "Sb", "Sb", "Sb", "Sb", "Sb", "Sb", "Sb", "Sb", "Sb", "Sb", "Sb", "Sb"], "positions_angstrom": [[-3.009, -6.948, 5.5], [-4.514, -4.341, 5.5], [-6.018, -1.735, 5.5], [-7.523, 0.872, 5.5], [0.001, -6.948, 5.5], [-1.504, -4.341, 5.5], [-3.009, -1.735, 5.5], [-4.514, 0.872, 5.5], [-7.523, -4.341, 5.5], [-9.028, -1.735, 5.5], [0.001, -1.735, 5.5], [1.506, -9.554, 5.5], [-6.018, -6.948, 5.5], [-4.514, -7.816, 5.51], [-6.018, -5.21, 5.51], [-7.523, -2.603, 5.51], [-9.028, 0.003, 5.51], [-1.504, -7.816, 5.51], [-3.009, -5.21, 5.51], [-4.514, -2.603, 5.51], [-6.018, 0.003, 5.51], [1.506, -7.816, 5.51], [0.001, -5.21, 5.51], [-1.504, -2.603, 5.51], [-3.009, 0.003, 5.51], [-7.523, -7.816, 5.51], [-4.514, -6.079, 7.093], [-6.019, -3.473, 7.093], [-7.524, -0.866, 7.093], [-9.028, 1.74, 7.093], [-1.504, -6.079, 7.093], [-3.009, -3.473, 7.093], [-4.514, -0.866, 7.093], [-3.009, -8.686, 7.093], [1.505, -6.079, 7.093], [0.0, -3.473, 7.093], [-1.504, -0.866, 7.093], [0.0, -8.686, 7.093], [-7.524, -6.079, 7.093], [-4.514, -7.818, 8.689], [-6.019, -5.212, 8.689], [-7.524, -2.605, 8.689], [-9.029, 0.001, 8.689], [-1.505, -7.818, 8.689], [-3.01, -5.212, 8.689], [-4.514, -2.605, 8.689], [-6.019, 0.001, 8.689], [1.505, -7.818, 8.689], [0.0, -5.212, 8.689], [-1.505, -2.605, 8.689], [-3.01, 0.001, 8.689], [-7.524, -7.818, 8.689], [-4.513, -6.08, 9.286], [-6.018, -3.474, 9.286], [-7.523, -0.868, 9.286], [-9.028, 1.739, 9.286], [-1.504, -6.08, 9.286], [-3.008, -3.474, 9.286], [-4.513, -0.868, 9.286], [-3.008, -8.687, 9.286], [1.506, -6.08, 9.286], [0.001, -3.474, 9.286], [-1.504, -0.868, 9.286], [0.001, -8.687, 9.286], [-7.523, -6.08, 9.286], [-4.514, -7.819, 10.894], [-6.019, -5.213, 10.894], [-7.524, -2.606, 10.894], [-9.029, 0.0, 10.894], [-1.505, -7.819, 10.894], [-3.01, -5.213, 10.894], [-4.514, -2.606, 10.894], [-6.019, 0.0, 10.894], [1.505, -7.819, 10.894], [0.0, -5.213, 10.894], [-1.505, -2.606, 10.894], [-3.01, 0.0, 10.894], [0.0, 0.0, 10.894], [-4.513, -6.08, 12.441], [-6.02, -3.472, 12.444], [-7.522, -0.87, 12.444], [-9.026, 1.737, 12.431], [-1.506, -6.082, 12.444], [-3.014, -3.477, 12.445], [-4.518, -0.87, 12.445], [-3.007, -8.689, 12.445], [1.503, -6.078, 12.445], [-0.002, -3.479, 12.44], [-1.51, -0.87, 12.434], [-0.003, -8.685, 12.443], [-7.526, -6.076, 12.436], [-3.008, -6.95, 12.5], [-4.516, -4.342, 12.5], [-6.02, -1.737, 12.504], [-7.52, 0.866, 12.493], [-0.002, -6.948, 12.502], [-1.508, -4.346, 12.499], [-3.016, -1.739, 12.495], [-4.516, 0.869, 12.5], [-7.525, -4.338, 12.496], [-9.029, -1.738, 12.498], [-0.002, -1.739, 12.48], [1.502, -9.554, 12.486], [-6.019, -6.948, 12.483], [-4.518, -7.821, 14.033], [-6.02, -5.214, 14.036], [-7.528, -2.605, 14.065], [-9.036, 0.003, 14.028], [-1.506, -7.815, 14.056], [-3.008, -5.217, 14.054], [-4.518, -2.606, 14.066], [-6.019, 0.002, 14.062], [1.504, -7.816, 14.042], [-0.008, -5.214, 14.052], [-1.507, -2.603, 14.034], [-3.011, 0.005, 14.037], [-7.524, -7.819, 14.009], [-3.005, -6.955, 15.688], [-4.513, -4.338, 15.698], [-6.023, -1.736, 15.744], [-7.522, 0.864, 15.656], [-0.007, -6.941, 15.7], [-1.518, -4.35, 15.684], [-3.022, -1.739, 15.671], [-4.524, 0.871, 15.699], [-7.527, -4.33, 15.678], [-9.034, -1.742, 15.684], [-0.009, -1.728, 15.614], [1.51, -9.55, 15.63], [-6.026, -6.956, 15.621], [-4.531, -7.823, 16.268], [-6.021, -5.226, 16.265], [-7.537, -2.602, 16.34], [-9.049, 0.015, 16.249], [-1.505, -7.816, 16.337], [-3.01, -5.222, 16.328], [-4.516, -2.609, 16.343], [-6.023, 0.008, 16.335], [1.506, -7.819, 16.288], [-0.014, -5.209, 16.326], [-1.505, -2.596, 16.265], [-2.998, 0.012, 16.269], [3.006, -10.422, 16.247], [-3.065, -6.996, 17.792], [-4.568, -4.397, 17.811], [-6.03, -1.734, 17.881], [-7.598, 0.881, 17.765], [0.039, -6.954, 17.804], [-1.524, -4.282, 17.787], [-2.955, -1.688, 17.783], [-4.453, 0.838, 17.809], [-7.496, -4.398, 17.791], [-9.067, -1.647, 17.793], [0.001, -1.734, 17.743], [1.507, -9.568, 17.749], [-6.034, -6.937, 17.745], [-1.63, -6.017, 20.04], [-5.789, -6.417, 20.383], [-3.287, -9.703, 20.116], [-1.025, -13.114, 20.082], [-9.782, -6.743, 20.34], [-7.427, -10.022, 20.396], [-8.11, -2.986, 20.083], [-1.428, -8.338, 21.876], [-5.483, -8.735, 22.109], [-3.139, -12.079, 21.753], [-3.794, -5.002, 21.843], [-9.65, -9.119, 22.014], [-10.261, -2.024, 21.883], [-7.883, -5.302, 22.025], [-1.878, -3.633, 24.337], [-5.962, -4.005, 24.337], [-3.597, -7.356, 24.337], [-1.233, -10.707, 24.337], [-10.046, -4.378, 24.337], [-7.682, -7.729, 24.337], [-5.317, -11.08, 24.337], [-1.663, -5.991, 25.847], [-5.747, -6.363, 25.847], [-3.382, -9.714, 25.847], [-1.018, -13.066, 25.847], [-9.832, -6.736, 25.847], [-7.467, -10.087, 25.847], [-8.112, -3.012, 25.847], [-1.448, -8.349, 28.118], [-5.532, -8.722, 28.118], [-3.168, -12.073, 28.118], [-3.812, -4.998, 28.118], [-9.617, -9.094, 28.118], [-10.262, -2.019, 28.118], [-7.897, -5.37, 28.118], [-1.878, -3.633, 29.628], [-5.962, -4.005, 29.628], [-3.597, -7.356, 29.628], [-1.233, -10.707, 29.628], [-10.046, -4.378, 29.628], [-7.682, -7.729, 29.628], [-5.317, -11.08, 29.628]]}, "work_of_adhesion_is_capped": "The calculated work to part is larger than the metal's own work of cohesion, so the work of adhesion is the latter. The work to part is the interface's, and a margin of under about 0.1 J/m² doesn't settle which would break first.", "notes_on_the_results": {"warnings": ["To fit the cell, the film's area is reduced by over 5%. The metal's surface energy is that strained film's. The comparison with measurements used unstrained ones, so it doesn't test this one.", "The work to part, the contact angle and any cap on the work of adhesion are the strained film's too. A thick film or a drop would shed the strain, and its values would need a less strained cell."]}, "run_times": ["search of a film's placings with PET-MAD (198 atoms): 89 s on 16 vCPUs (AMD EPYC).", "r²SCAN+rVV10 relaxation of a slab, 5 runs (42 to 198 atoms): 40 to 826 s each on 16 vCPUs (AMD EPYC, Intel Xeon).", "r²SCAN+rVV10 relaxation of a metal's crystal and slab, 2 runs (8 atoms): 34 to 72 s each on 16 vCPUs (Intel Xeon)."]}